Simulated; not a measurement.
{"formula": "MoSi2", "space_group": "P6_222", "property": "spin–orbit splittings at the band edges", "method": {"name": "r²SCAN with spin–orbit coupling", "program": "dft", "known_error": "In our tests on 11 semiconductors with no atom heavier than tellurium, r²SCAN's split-off energies were typically 5% under the measured ones (in Carrier and Wei, arXiv:cond-mat/0403409), while its gaps are usually too narrow, and its spin splittings have had only one test against measurement (Sakano et al., arXiv:1205.3005)."}, "notes": ["The bands, and so the gap, were made self-consistent with spin–orbit coupling, with no atom moved.", "The remaining notes are on the crystal's structure and ground state.", "A real form can lie above another if it is made at high pressure or temperature. DFT can also misrank two forms, as r²SCAN puts rutile above anatase, and hcp Co above bcc.", "In an intermetallic compound, boride, carbide or silicide of a transition metal, the gap in r²SCAN can be too wide as well as too narrow."], "caution": "Some of these results are doubtful; see the notes after them.", "structure": {"cell": {"a": 4.584, "c": 6.577}, "sites": [["Mo", "3c", 0.5, 0, 0], ["Si", "6i", 0.1639, 0.3278, 0]], "relaxed_in": "r²SCAN", "starting_structure": "a calculated one from the Materials Project"}, "values": {"r²SCAN_gap_without_the_coupling_eV": 0.16, "r²SCAN_gap_with_the_coupling_eV": 0.15, "valence_top_at": "L", "conduction_bottom_at": "M", "valence_spin_splitting_meV": 0, "valence_spin_splitting_coefficient_α_eV_Å": "under 0.05", "conduction_spin_splitting_meV": 1, "conduction_spin_splitting_coefficient_α_eV_Å": 0.11}, "ground_state": {"method": "r²SCAN", "program": "dft", "energy_above_hull_meV_per_atom": 30, "magnetic_order": "none"}, "notes_on_the_results": {"notes": ["r²SCAN's gap with the coupling, 0.15 eV, is well under HSE06's with spin–orbit coupling, 0.53, which can make the spin splittings many times too large.", "Without the coupling, neither edge is a threefold level that lies clear of the other bands, so no split-off energy is given.", "Spins at the valence edge: the band's two branches lie within 1 meV of each other. Near L they have no splitting that is linear in k, or one with a coefficient under 0.05 eV Å.", "Spins at the conduction edge: the band's two branches lie within 1 meV of each other. Near M they part by 2αk, with a linear coefficient α of 0.11 eV Å along [0 1 0], 0.07 along [2 1 0], and next to nothing at right angles to both. The spins turn the opposite way to k as k goes round the point, in Dresselhaus's pattern. Their component along any one axis makes up at most 70% of their squared length, with each direction of k weighted by its splitting squared. The points that are equivalent to it, or nearly, have other axes, and over them all the share is 50%.", "The remaining notes are on the crystal's structure and ground state.", "The crystal lies 30 meV per atom above another structure of this formula, a measured one (COD 1010282) in space group I4/mmm."]}, "run_times": {"this_property": ["r²SCAN+SOC single point with band energies (9 atoms, 144 k-points, with a search for the band edges): 24 s on 16 vCPUs (AMD EPYC)."]}}